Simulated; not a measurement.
{"formula": "NH4In(C2O4)2·2H2O", "space_group": "P6_222", "property": "dielectric response", "method": {"name": "r²SCAN perturbation theory for the field, and r²SCAN+rVV10 finite displacements for the vibrations, at 0 K", "program": "dft", "known_error": "In our tests against measurements, in r²SCAN, electronic permittivities of main-group and closed-shell compounds were typically 4% too high (65 crystals), but no tested crystal was molecular or hydrogen-bonded."}, "notes": ["Harmonic stretches of bonds to H lie several per cent above the real ones.", "The indices and the reflectance, at normal incidence, hold well below the gap and above the vibrations, and the polarisability is by Clausius and Mossotti's relation. A single permittivity is a mean over directions, and the single index and the reflectance follow from the mean electronic permittivity. The principal indices are listed lowest first, and the birefringence is their spread.", "Tensors have x along a and y in the plane of a and b, and a Born tensor is that of the atom at its site's listed position, with a row for each direction of the field. An element's sites are numbered in the structure's order.", "The listed frequencies are harmonic, at Γ and transverse, with each degenerate set given once. Stability away from Γ wasn't calculated.", "The remaining notes are on the crystal's structure and ground state.", "The gap in r²SCAN+rVV10 is typically 20 to 30% too narrow, by our tests."], "caution": "Some of these results are doubtful; see the notes after them.", "structure": {"cell": {"a": 8.958, "c": 11.408}, "sites": [["N", "3a", 0, 0, 0], ["H", "12k", 0.026, 0.1038, 0.281], ["H", "12k", 0.0997, 0.3585, 0.1787], ["In", "3c", 0.5, 0, 0], ["C", "6j", 0.2103, 0.4206, 0.5], ["C", "6j", 0.3099, 0.6198, 0.5], ["O", "6h", 0.2445, 0, 0.5], ["O", "12k", 0.0772, 0.3454, 0.5614], ["O", "12k", 0.2435, 0.5516, 0.7769]], "relaxed_in": "r²SCAN+rVV10", "starting_structure": "a calculated one from the Materials Project"}, "values": {"static_permittivity": null, "electronic_permittivity": 2.3, "ionic_permittivity": null, "refractive_index": 1.52, "principal_refractive_indices": [1.488, 1.529, 1.529], "birefringence": 0.041, "reflectance_below_the_gap": 0.042, "electronic_polarisability_Å3_per_formula_unit": 19.0, "static_permittivity_tensor": null, "electronic_permittivity_tensor": [[2.34, 0, 0], [0, 2.34, 0], [0, 0, 2.21]], "born_charges_e": [{"site": "N", "mean": -0.68, "tensor": [[-0.55, 0, 0], [0, -0.78, 0], [0, 0, -0.72]]}, {"site": "H1", "mean": 0.5, "tensor": [[0.41, -0.12, 0.14], [-0.12, 0.56, -0.24], [0.15, -0.27, 0.52]]}, {"site": "H2", "mean": 0.52, "tensor": [[0.48, 0.3, 0.1], [0.36, 0.77, 0.12], [0.04, 0.04, 0.32]]}, {"site": "In", "mean": 3.59, "tensor": [[2.76, 0, 0], [0, 4.11, 0], [0, 0, 3.89]]}, {"site": "C1", "mean": 1.52, "tensor": [[2.03, 0, -1.43], [0, 1.05, 0], [-1.38, 0, 1.48]]}, {"site": "C2", "mean": 1.42, "tensor": [[2.14, 0, -1.29], [0, 0.93, 0], [-1.29, 0, 1.2]]}, {"site": "O1", "mean": -1.04, "tensor": [[-0.99, 0, 0], [0, -1.19, 0.15], [0, 0.1, -0.93]]}, {"site": "O2", "mean": -1.36, "tensor": [[-1.77, -0.46, 1.0], [-0.08, -0.99, 0.05], [0.88, 0.35, -1.32]]}, {"site": "O3", "mean": -1.34, "tensor": [[-0.96, -0.3, -0.36], [0.12, -1.88, -0.65], [-0.18, -0.81, -1.18]]}], "infrared_active_frequencies_cm-1": [34, 48, 60, 75, 99, 101, 113, 138, 141, 177, 185, 185, 202, 208, 213, 223, 239, 253, 300, 301, 310, 385, 428, 434, 454, 468, 470, 520, 557, 569, 604, 619, 635, 641, 702, 812, 850, 853, 924, 1374, 1424, 1481, 1493, 1498, 1611, 1633, 1643, 1656, 1685, 3284, 3289, 3323, 3559, 3610, 3623], "permittivity_that_each_adds": null, "other_optical_frequencies_cm-1": [34, 54, 75, 103, 105, 107, 109, 127, 133, 135, 145, 146, 150, 157, 159, 174, 185, 188, 193, 199, 204, 211, 213, 223, 249, 254, 270, 272, 316, 327, 351, 352, 431, 442, 463, 471, 478, 520, 530, 535, 557, 563, 611, 627, 647, 665, 687, 689, 691, 805, 809, 813, 851, 851, 921, 926, 930, 1358, 1361, 1367, 1428, 1479, 1483, 1487, 1502, 1526, 1609, 1620, 1628, 1637, 1644, 1682, 1706, 1711, 1747, 1765, 1798, 3250, 3260, 3294, 3311, 3319, 3556, 3563, 3567, 3610, 3629], "highest_polar_longitudinal_frequency_cm-1": 3640}, "ground_state": {"method": "r²SCAN+rVV10", "program": "dft", "energy_above_hull_meV_per_atom": 42, "magnetic_order": "none"}, "notes_on_the_results": {"notes": ["The static permittivity is too unsure to count as a result. It rests on a polar vibration so soft, at 99 cm⁻¹, that a small error in the forces would change it by more than a fifth. As calculated, the static permittivity would be 5.29 in the plane of a and b and 8.35 along c, with a mean of 6.31. The lowest vibration that adds 0.1 or more is at 34 cm⁻¹ (kinetic energy 79% O). The polar vibrations' mean frequency, weighted by what each adds and taken over inverse squares, is only roughly 81 cm⁻¹.", "The lowest optical vibration's kinetic energy is 79% O, and the highest one's 92% H.", "The lowest vibration at Γ, at 34 cm⁻¹, is too near zero to tell whether the crystal would distort."]}, "run_times": {"this_property": ["r²SCAN+rVV10 finite-difference Γ-point phonons with their ground state (72 atoms, 18 k-points): 12 min on 16 vCPUs (Intel Xeon).", "r²SCAN DFPT permittivity and Born charges with their ground state (72 atoms, 18 k-points, further k-points of its own for the field's response): 48 s on 16 vCPUs (Intel Xeon).", "Together these used 3.4 vCPU-hours."]}}